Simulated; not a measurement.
{"formula": "AlSb", "space_group": "F-43m", "property": "relaxed structure and ground state", "method": {"name": "optB88-vdW", "program": "VASP 6.6.1", "in_general": "The crystal is relaxed with density functional theory in VASP, a plane-wave PAW code, using optB88-vdW, a nonlocal van der Waals functional, with spin. DFT starts from a learned potential's guess (PET-MAD or PET-OMat) where that lies near the starting structure, and from the starting structure too where the guess goes far. A few collinear magnetic orders are tried wherever a moment survives, and the relaxation keeps the starting symmetry unless such an order lowers it. All this is at 0 K, for perfectly ordered crystals, without zero-point energy, spin–orbit coupling or a Hubbard U. VASP gives the energies, forces and stresses, and our own optimiser moves the atoms and the cell, with the stress corrected for the finite cutoff."}, "structure": {"cell": {"a": 6.215}, "sites": [["Al", "4a", 0, 0, 0], ["Sb", "4c", 0.25, 0.25, 0.25]], "relaxed_in": "optB88-vdW", "starting_structure": "a measured one from the Crystallography Open Database", "before_relaxation": {"space_group": "F-43m", "cell": {"a": 6.126}, "sites": [["Al", "4a", 0, 0, 0], ["Sb", "4c", 0.25, 0.25, 0.25]]}}, "values": {"volume_Å3_per_atom": 30.0, "density_g_per_cm3": 4.12, "formation_energy_eV_per_atom": -0.256, "band_gap_eV": 1.26, "least_direct_gap_eV": 1.26, "magnetic_order": "none"}, "measured": ["Measured at an unlisted temperature: a = 6.135 Å (Wyckoff, Crystal Structures, volume 1, 1963; COD 9008832). The relaxed volume is 4.0% larger.", "The calculation began from the structure of COD 1010152 (Owen and Preston, Proceedings of the Physical Society of London, 1923, doi:10.1088/1478-7814/36/1/339)."], "notes_on_the_results": {"notes": ["Relaxed AlSb: space group F-43m, 2 atoms in the primitive cell, 30.00 Å³ per atom, 4.12 g/cm³", "Neighbours: Al has 4 Sb at 2.69 Å [tetrahedron]. Sb has 4 Al at 2.69 Å [tetrahedron].", "Formation energy: −0.256 eV per atom, from fcc Al (space group Fm-3m) and rhombohedral Sb (space group R-3m).", "Magnetism: no moments survive from a start with parallel spins.", "Band gap (optB88-vdW): 1.26 eV, direct, at Γ. The conduction bands are as low at L, to within 0.01 eV."]}, "run_times": {"this_calculation": ["VASP, optB88-vdW single point, 2 runs (2 atoms): 9 s (7×7×7 k-mesh) and 12 s (4×4×4 k-mesh, spin-polarised, light settings) on 16 vCPUs (AMD EPYC).", "The learned potential PET-OMat, finite-difference Hessian to precondition DFT's relaxation (2 atoms): 9 s on 4 vCPUs (AMD EPYC).", "VASP, optB88-vdW relaxation (2 atoms, 4×4×4 k-mesh, 3 steps): 23 s on 16 vCPUs (AMD EPYC).", "VASP, optB88-vdW single point with band energies (2 atoms, 6×6×6 k-mesh, bands at 61 k-points): 23 s on 16 vCPUs (AMD EPYC).", "Together these used 18 vCPU-minutes."]}}